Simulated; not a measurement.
{"formula": "Pd3CuAl2", "space_group": "P4/mmm", "property": "orbital make-up of the electronic states", "method": {"name": "r²SCAN, with Löwdin's projections of the states", "program": "our DFT code", "known_error": "In our tests on 61 crystals, our DFT code and VASP agreed within 0.05 eV on a centre and 1 point on a share nine times in ten, but another choice of orbitals often changes a share by 10 to 60% of itself, and typically moves a centre by 0.1 eV, or by 0.3 for an early metal's d and 0.7 for a metal's p."}, "notes": ["Our DFT code projects the states on free atoms' orbitals, made orthogonal by Löwdin's method, and our own script averages over energy, so counts and shares are approximate.", "A shell's centre is the mean energy of the middle 80% of its filled states, over all its element's atoms, and its marks are the means around their 10% and 90% points. Its count includes its share of the bonds, so a formally empty shell has one too.", "Energies are from the Fermi level, and states are counted down to −12 eV, or −17 for Al 3p. A shell may have gaps between its marks, so its centre is a mean and needn't be a level. Weight in a distant band can pull a mark far out, and the centre too.", "Densities of states are of both spins, and are converged to about 5%, except beside narrow peaks and in dips. Those at the Fermi level are averaged over about 0.1 eV, so beside a steep edge they take in its tail.", "The rest of the states lies in shells that aren't named, such as most elements' outer s, or in no orbital, as between the atoms. Most metals' empty p shells aren't projected on, so their neighbours' counts and shares take in part of that weight."], "structure": {"cell": {"a": 3.045, "c": 8.935}, "sites": [["Pd", "1a", 0, 0, 0], ["Pd", "2g", 0, 0, 0.3311], ["Cu", "1d", 0.5, 0.5, 0.5], ["Al", "2h", 0.5, 0.5, 0.1739]], "relaxed_in": "r²SCAN", "starting_structure": "a calculated one from the Alexandria database"}, "values": {"filled_shells": {"Pd 4d": {"electrons_per_atom": 9.4, "centre_eV": -3.85, "lower_mark_eV": -5.7, "upper_mark_eV": -1.8}, "Cu 3d": {"electrons_per_atom": 9.8, "centre_eV": -2.45, "lower_mark_eV": -4.3, "upper_mark_eV": -1.6}, "Al 3p": {"electrons_per_atom": 2.2, "centre_eV": -4.31, "lower_mark_eV": -7.8, "upper_mark_eV": -0.7}}, "states_at_the_fermi_level_per_eV_per_atom": 0.35, "mean_states_per_eV_per_atom_in_ranges_from_the_fermi_level": {"−1.5 to 0 eV": 0.36, "−0.3 to 0 eV": 0.35, "0 to 0.3 eV": 0.33, "0 to 1.5 eV": 0.28}, "shares_at_the_fermi_level_percent": {"Pd 4d": 35, "Al 3p": 33, "Cu 3d": 5, "the rest": 27}, "states_at_the_fermi_level_per_eV_per_atom_of_its_element": {"Pd 4d": 0.25, "Cu 3d": 0.1, "Al 3p": 0.34}}, "ground_state": {"method": "r²SCAN", "program": "our DFT code", "energy_above_hull_meV_per_atom": 30, "magnetic_order": "none"}, "notes_on_the_results": {"notes": ["Within 1.5 eV of the Fermi level the density of states, per eV and atom and averaged over about 0.1 eV, is highest (1.09) at the lower end of that range. Within 1.5 eV of the Fermi level it is lowest (0.23) at +1.45 eV."]}, "run_times": {"this_property": ["Our DFT code, r²SCAN single point with density of states (6 atoms, 576 k-points, 3,872-point k-mesh for the density of states): 30 s on 4 vCPUs (AMD EPYC)."]}}